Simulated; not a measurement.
{"formula": "Ca3OsN3", "space_group": "Cmcm", "property": "relaxed structure and formation energy", "method": {"name": "r²SCAN", "program": "dft", "known_error": "On compounds other than oxides and halides in our tests, it missed measured formation enthalpies by 0.06 eV per atom and volumes by 1.6% on average. Its competing phases and elements may have used any of our builds. Put on one zero, their energies agreed within 0.13 meV per atom in nine of ten, but about one magnetic run in fifty ended in another state."}, "notes": ["A learned potential took the relaxation's first steps, and DFT finished it. No distortion of lower symmetry was looked for, except any that an order of spins or orbitals brings, so the crystal may be unstable against one.", "The values with spin–orbit coupling rest on a further run, with no atom moved and the spins started along c. All the others leave it out.", "The hull is built from a list of measured and predicted phases of these elements, in the same method. Most of those were relaxed by a learned potential and then loosely by DFT, which in a few left the potential's cell as it was.", "In our tests the cohesive energies of 22 transition metals missed by 0.4 eV per atom on average, and a compound carries its elements' errors in proportion.", "A label such as Ca1 counts that element's sites, in the structure's order.", "The formation energy is relative to fcc Ca, hcp Os and N₂ molecules.", "r²SCAN can give a metal moments that are too large, or that the real one lacks, and can choose the wrong order."], "caution": "Some of these results are doubtful; see the notes after them.", "values": {"formation_energy_eV_per_atom": -0.88, "energy_above_hull_meV_per_atom": 0, "cohesive_energy_eV_per_atom": 4.98, "band_gap_eV": 0.0, "states_at_fermi_level_per_eV_per_atom": 0.24, "unenhanced_sommerfeld_coefficient_mJ_per_K2_per_mol_of_atoms": 0.57, "density_g_per_cm3": 5.35, "volume_Å3_per_atom": 15.62, "magnetic_order": "antiferromagnetic", "kind_of_order_is_decided_in_this_method": true, "net_moment_μB_per_formula_unit": 0.0, "formation_energy_with_spin_orbit_eV_per_atom": -0.877, "band_gap_with_spin_orbit_eV": 0.0, "states_at_fermi_level_with_spin_orbit_per_eV_per_atom": 0.24, "dimensions_of_bonding": 3, "is_polar": false, "nearest_neighbours_Å": {"Os–N": 1.88, "Ca–N": 2.36}, "neighbours": {"Ca1": "5 N (1 at 2.36, 2 at 2.50 and 2 at 2.52 Å) [CaN₅ square pyramid]", "Ca2": "5 N at 2.44 to 2.76 Å [CaN₅ square pyramid]", "Os": "3 N (2 at 1.88 and 1 at 1.92 Å) [OsN₃ trigonal plane]", "N1": "1 Os at 1.92 Å and 5 Ca (1 at 2.36, 2 at 2.44 and 2 at 2.50 Å)", "N2": "1 Os at 1.88 Å and 5 Ca at 2.48 to 2.76 Å"}, "shortest_distances_of_other_pairs_Å": {"Ca–Os": 3.15, "Ca–Ca": 3.32}, "lowest_mixture_of_other_formulas": [{"formula": "Ca5Os2N6", "space_group": "C2/m", "share_of_atoms": 0.696, "formation_energy_eV_per_atom": -0.793, "structure_is_by_analogy": true}, {"formula": "Ca3N2", "space_group": "Ia-3", "share_of_atoms": 0.268, "formation_energy_eV_per_atom": -0.953, "structure_is_from": "the Materials Project"}, {"formula": "Os", "share_of_atoms": 0.036}], "energy_above_that_mixture_meV_per_atom": -72}, "structure": {"cell": {"a": 8.514, "b": 10.297, "c": 4.99}, "sites": [["Ca", "4c", 0, 0.1061, 0.25], ["Ca", "8g", 0.2134, 0.3834, 0.25], ["Os", "4c", 0, 0.6905, 0.25], ["N", "4c", 0, 0.8769, 0.25], ["N", "8g", 0.2049, 0.6238, 0.25]], "relaxed_in": "r²SCAN", "before_relaxation": {"source": "a calculated one from the Open Quantum Materials Database", "space_group": "Cmcm", "cell": {"a": 8.487, "b": 10.252, "c": 4.979}, "sites": [["Ca", "4c", 0, 0.1076, 0.25], ["Ca", "8g", 0.2132, 0.3839, 0.25], ["Os", "4c", 0, 0.691, 0.25], ["N", "4c", 0, 0.8774, 0.25], ["N", "8g", 0.2068, 0.6232, 0.25]]}}, "notes_on_the_results": {"notes": ["The states at the Fermi level are averaged over about 0.1 eV. Its bands overlap so little that this average may be what gives it most of them, so they and the Sommerfeld coefficient are only rough.", "Through its 5 N, Ca1 shares edges with 8 Ca, and corners with 4 Ca (Ca–N–Ca 80 to 172°) and 5 Os. Through its 5 N, Ca2 shares edges with 7 Ca and 1 Os, and corners with 6 Ca (Ca–N–Ca 80 to 177°) and 3 Os. Through its 3 N, Os shares edges with 2 Ca, and corners with 11 Ca.", "Learned potentials relaxed some other structures of this formula and put them higher, and DFT didn't calculate them, so one may still be lower. The nearest is in space group P6_3/m, and is estimated to lie about 45 meV per atom higher.", "The relaxed crystal is itself among the listed phases, one from OQMD.", "It has no gap, as the valence and conduction bands overlap, by at least 0.13 eV.", "With spin–orbit coupling it has no gap, as the valence and conduction bands overlap by at least 0.12 eV. Without it there is none, as they overlap by at least 0.13 eV. The two overlaps come from different k-points, so a change in them needn't all be the coupling's."]}, "run_times": {"relaxation_and_ground_state": ["The learned potential PET-MAD, first guess at the structure, which DFT may not use (14 atoms): 11 s on 4 vCPUs (AMD EPYC).", "r²SCAN single point, 4 runs (14 atoms): from 9 s (144 k-points, light settings) to 45 s (144 k-points, spin-polarised, light settings) on 4 vCPUs (Intel Xeon), summing to 90 s.", "r²SCAN single point, 11 runs (spin-polarised): from 8 s (14 atoms, 180 k-points, light settings) to 54 s (14 atoms, 432 k-points) on 16 vCPUs (Intel Xeon), summing to 4.7 min.", "r²SCAN relaxation, 2 runs (14 atoms, 192 k-points, spin-polarised): 21 s (6 steps) and 40 s (5 steps) on 16 vCPUs (Intel Xeon).", "r²SCAN single point with band energies, 2 runs (14 atoms, 432 k-points, spin-polarised): 43 s (bands at 15 k-points) and 81 s (bands at 185 k-points) on 16 vCPUs (Intel Xeon).", "r²SCAN single point with density of states (14 atoms, 90 k-points, 720-point k-mesh for the density of states, spin-polarised): 2.7 min on 16 vCPUs (Intel Xeon).", "r²SCAN+SOC single point with density of states (14 atoms, 90 k-points, 720-point k-mesh for the density of states): 2.1 min on 16 vCPUs (Intel Xeon).", "r²SCAN+SOC single point with band energies (14 atoms, 90 k-points, bands at 11 k-points): 2.7 min on 16 vCPUs (Intel Xeon).", "Together these used 4.2 vCPU-hours."]}}